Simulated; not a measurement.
{"property": "adsorption energy", "adsorbate": "HCOOH", "adsorbate_name": "formic acid", "adsorbate_formula": "CH2O2", "surface": "bare Cu(100)", "definition": "The energy of the slab with one adsorbate, less those of the relaxed clean slab and the free adsorbate, so that a negative one means binding. It has no zero-point, thermal or spin–orbit term.", "method": "Plane-wave PAW DFT, with a dipole correction and Gaussian smearing of 0.2 eV, extrapolated to none. r²SCAN+rVV10 relaxed the slabs at a cutoff of 570 eV with a shifted 2×2 mesh, and their energies are single points with a shifted 4×4 mesh. rev-vdW-DF2 and vdW-DF2 each relaxed the lowest structure and its references again, with no search of its own (so a looser form may be lower in it) and with the slab scaled to its own lattice, at 510 eV (570 for vdW-DF2). The free adsorbate is in a box, at Γ with 0.01 eV of smearing. The DFT code's cutoffs are the middle of a smooth edge, and its single points have its search for lower electronic states. The slab's runs have no spin.", "slab": "The slab was cut from the bulk crystal, with 4 atomic layers. The lowest 2 are held at the bulk's places. Its cell has 64 Cu, and one adsorbate on one side, which is 0.99 per nm².", "search": "The learned potential PET-MAD with D3 and another learned potential proposed poses from 208 starts and 48 further moves. DFT took a few steps in 10 trials, and went on to relax 3. The search was for the whole molecule, and didn't look for its reactions, whose products may lie much lower. Starts were put in contact, so a barrier may lie between the gas and a structure here.", "known_errors": "Against 16 measured energies of NH₃ and small organic molecules on Cu, Ag, Au and Pt, r²SCAN+rVV10 failed our check. It missed them by 0.22 eV on average (31% of their mean), always binding too strongly, and changes between like cases by 0.22 eV (42%). The other methods' errors in the energies were 11% in rev-vdW-DF2, 34% in vdW-DF2 and 55% in RPBE (4 cases). Against the RPA on its own structures, on Cu, Ru, Mo and TiN, r²SCAN+rVV10 bound molecules more strongly by 0.42 eV on average (44%, in 38 cases), and atoms and radicals by 0.45 eV (12%, in 17). rev-vdW-DF2 did so by 21% and 13%. In 70 random cases, two searches that were at least as thorough as this one differed by over 0.05 eV in five (by up to 1.2 eV, or about 50%), and in a sixth only one of them found a minimum with the molecule whole. So a lower structure is missed in a few per cent or more. In 25 cases, 1.3 to 2 times the area moved the energy by 0.02 eV on average (1%), and 0.19 at most. On ten metallic faces two more held layers moved CO's and O's energies by 0.06 eV on average (2%), and by 0.13 at most.", "adsorption_energy_eV": {"r²SCAN+rVV10": -0.7, "rev-vdW-DF2": -0.51, "vdW-DF2": -0.36}, "agreement": "The 3 functionals agree on the sign. They span 0.34 eV, or 49% of r²SCAN+rVV10's value.", "log10_of_the_desorption_rate_per_s": {"about": "Only an estimate, which takes the binding energy for the barrier. Its prefactor of 1e16 per second is assumed, and could be off by two or three powers of ten. Each 0.1 eV of error in the energy is about another, and r²SCAN+rVV10 mostly binds too strongly, so the true rate is probably higher, and may lie outside the range. A reaction may come first.", "150 °C": {"r²SCAN+rVV10": 8, "range_over_the_functionals": [8, 12]}, "300 °C": {"r²SCAN+rVV10": 10, "range_over_the_functionals": [10, 13]}}, "in_r²SCAN+rVV10": {"geometry": {"about": "A bond here is a distance within 0.4 Å of the sum of two covalent radii, or 0.3 Å with H.", "binding": "1 of its O is bonded to 1 Cu of the surface.", "bonds_to_the_surface": {"adsorbate O (which had bonds to 1 C) to surface Cu": {"ang": [2.08], "bond_index_ICOBI": [0.13]}}, "height_of_its_lowest_O_over_the_outermost_Cu_ang": 2.18, "its_most_changed_bonds_free_and_adsorbed_ang": {"C–O": [[1.343, 1.308], [1.197, 1.221]], "O–H": [[0.97, 0.996]], "C–H": [[1.098, 1.095]]}, "largest_move_in_the_slab_but_for_H_ang": {"Cu": 0.12}, "shortest_distance_to_its_periodic_images_ang": 8.55}, "parts_of_the_energy_eV": {"straining_the_slab": 0.04, "straining_the_adsorbate": 0.07, "joining_the_two_in_those_shapes": -0.81}, "rVV10's_term_within_the_whole_eV": -0.21, "bader_charges_e": {"net_on_the_adsorbate's_atoms": -0.06, "at_its_closest_bonds_before_and_after": {"adsorbate O (which had bonds to 1 C)": [-1.21, -1.24], "surface Cu": [-0.02, 0.18]}}, "dipole_of_the_free_adsorbate_debye": 1.55, "work_function_clean_and_covered_eV": [4.66, 4.05], "d_band_centre_of_the_clean_site_from_the_fermi_level_eV": {"Cu": -2.5}, "vibrations": {"about": "Harmonic and unscaled. The slab is fixed but for atoms bonded to the adsorbate (unless 6.5 or more times as heavy as their partner), so some modes are partly the slab's. The zero-point change is with all of it fixed. The adsorbed list has only modes with over 12% of their kinetic energy on the adsorbate. Modes against the surface are rough, and those under 100 cm⁻¹ aren't listed.", "free_per_cm": [3706, 3030, 1809, 1400, 1300, 1117, 1044, 693, 631], "adsorbed_per_cm": [3144, 3061, 1683, 1402, 1339, 1182, 1032, 704, 669, 234, 188, 144, 127, 105], "change_of_zero_point_energy_on_adsorption_eV": 0.01}, "structure": {"about": "In Å, from the slab's nearest atom, with z along the outward normal.", "cell_ang": [[10.07, 0.0, 0.0], [0.0, 10.07, 0.0], [0.0, 0.0, 22.0]], "adsorbate": ["O 1.23 1.29 2.84", "C 0.32 0.36 2.96", "O -0.25 -0.23 2.06", "H 1.41 1.46 1.87", "H 0.09 0.16 4.01"], "nearest_atoms_of_the_slab": ["Cu 0.00 0.00 0.00", "Cu 2.50 2.50 -0.14", "Cu 0.00 2.53 -0.13", "Cu 2.53 0.00 -0.13", "Cu -2.57 -0.01 -0.13", "Cu -0.01 -2.57 -0.13", "Cu 1.23 1.23 -1.85", "Cu -2.54 -2.54 -0.13", "Cu -1.26 -1.26 -1.83", "Cu -2.53 2.51 -0.13"]}}, "as_the_other_functionals_relaxed_it": {"rev-vdW-DF2": {"lattice_longer_by_percent": 1.3, "bond_from_its_O_to_Cu_ang": 2.12}, "vdW-DF2": {"lattice_longer_by_percent": 5.4, "bond_from_its_O_to_Cu_ang": 2.3}}, "orbital_levels_from_the_vacuum_eV": {"about": "An empty level within 1.2 eV of the vacuum is left out.", "r²SCAN+rVV10": {"free_adsorbate": {"highest_filled": -7.23}}}, "runs_below": "They are those on the slab with its adsorbate, and any that ran out of memory. The references' had like inputs, and are left out with their warnings. The first steps were stopped after six on purpose, which the DFT code can call a failure.", "run_times": ["relaxations with a learned potential, and not DFT (69 atoms): 29 s on one shared H100.", "search for poses with the learned potential PET-MAD-S 1.6.0 and D3 (69 atoms): 969 s on 16 vCPUs (Intel Xeon).", "r²SCAN+rVV10 first steps from several poses in the DFT code, 3 runs (69 atoms): 417 to 1,290 s each on 8 vCPUs (AMD EPYC, Intel Xeon).", "r²SCAN+rVV10 relaxation, 3 runs (69 atoms): 111 to 823 s each on 8 vCPUs (Intel Xeon).", "r²SCAN+rVV10 forces at displaced structures, for vibrations, in the DFT code (69 atoms): 3,015 s on 8 vCPUs (Intel Xeon).", "r²SCAN+rVV10 single point (69 atoms): 487 s on 16 vCPUs (AMD EPYC).", "rev-vdW-DF2 relaxation (69 atoms): 273 s on 8 vCPUs (Intel Xeon).", "rev-vdW-DF2 single point (69 atoms): 244 s on 16 vCPUs (Intel Xeon).", "vdW-DF2 relaxation (69 atoms): 487 s on 8 vCPUs (AMD EPYC).", "vdW-DF2 single point (69 atoms): 129 s on 16 vCPUs (AMD EPYC)."]}